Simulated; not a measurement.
{"formula": "CeTb2N3", "space_group": "P-3m1", "property": "magnetic ground state among collinear orders", "method": {"name": "r²SCAN", "program": "our DFT code", "known_error": "On compounds of Ce, Yb and the actinides in our tests, it told rightly whether a magnet has a net moment or is an antiferromagnet in 29 of 41, and gave moments to 30 of 43 that have no magnetic order. Its competing phases and elements may have used any of our builds. Put on one zero, their energies agreed within 0.13 meV per atom in nine of ten, but about one magnetic run in fifty ended in another state."}, "notes": ["The moments are spins alone, and a site's is that within a sphere whose radius is about 0.4 of its atom's shortest bond.", "Tb is calculated as trivalent, with its 4f electrons held in the core, so their moment and levels are left out. Its PAW file is pslibrary's, regenerated with an added f projector that was set by agreement with VASP.", "r²SCAN leaves the 4f electron of trivalent Ce at the Fermi level, which can make an insulator a metal. A partly filled 4f shell has several states in r²SCAN, and a calculation can end in one that is up to 0.1 eV per atom above the lowest.", "r²SCAN can give a metal moments that are too large, or that the real one lacks, and can choose the wrong order.", "The moment on Ce is the spin alone, without the orbital moment, which opposes the spin and is usually larger."], "caution": "Some of these results are doubtful; see the notes after them.", "structure": {"cell": {"a": 3.514, "c": 8.625}, "sites": [["Ce", "1a", 0, 0, 0], ["Tb", "2d", "1/3", "2/3", 0.3382], ["N", "1b", 0, 0, 0.5], ["N", "2d", "1/3", "2/3", 0.8312]], "relaxed_in": "r²SCAN", "starting_structure": "a calculated one from the Alexandria database"}, "values": {"magnetic_order_without_the_4f_moments_of_Tb": "antiferromagnetic", "kind_of_order_is_decided_in_this_method": false, "net_moment_without_the_4f_moments_of_Tb_μB_per_formula_unit": 0.0, "site_moments_without_the_4f_moments_of_Tb_μB": {"Ce": [0.51, -0.51]}, "list_of_orders": [{"order": "parallel spins", "energy_meV_per_magnetic_atom": 0}, {"order": "the ground state's order (spins opposed in none of the Ce–Ce pairs at 3.51 Å, none at 6.09 Å and all at 8.63 Å)", "energy_meV_per_magnetic_atom": 1.7}, {"order": "spins opposed in 1/3 of the Ce–Ce pairs at 3.51 Å, 2/3 at 6.09 Å and none at 8.63 Å", "energy_meV_per_magnetic_atom": 14.0}, {"order": "spins opposed in 2/3 of the Ce–Ce pairs at 3.51 Å, 2/3 at 6.09 Å and all at 8.63 Å", "energy_meV_per_magnetic_atom": 23}]}, "ground_state": {"method": "r²SCAN", "program": "our DFT code", "energy_above_hull_meV_per_atom": 6}, "notes_on_the_results": {"notes": ["By their coarse meshes of k-points, the list's energies can be several meV off.", "The magnetic order is undecided, since the lowest states are too close to rank with confidence. One of them has a net moment of 0.6 μB per formula unit, and the values are for another. Spins are parallel out to 7.03 Å, and opposed in all of the Ce–Ce pairs at 8.63 Å and in none at 9.30 Å. The spins form alternating (001) layers, 8.6 Å apart.", "This is the lowest state found from seven collinear starts. The list's distances and energies, per Ce, are from rougher runs with fewer k-points, on the structure relaxed from parallel spins. With the full k-points, and relaxed only where that promised a gain, this state lies 0.9 meV per Ce below parallel spins. Relaxing this order promised next to no gain, so its structure is the one to which the parallel start relaxed. The list leaves out further states, from +23 up."]}}